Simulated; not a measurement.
{"formula": "CuInTe2", "space_group": "I-42d", "property": "Seebeck coefficient against doping and temperature", "of": {"carriers": "holes"}, "method": {"name": "Boltzmann equation at a constant relaxation time, on HSE06's bands with spin–orbit coupling, as our own script fitted them to its levels and r²SCAN's", "program": "The DFT code and BoltzTraP2 26.3.1", "known_error": "In our tests on 16 doped crystals with gaps under 1 eV in r²SCAN, it missed 66 measured coefficients by 20 μV/K in the median, and nine in ten by under 70."}, "notes": ["BoltzTraP2 interpolated the bands from 144 k-points that symmetry leaves distinct, and misses further points near the edges by about 1 meV.", "Each mass is that of one parabolic band with as many holes and the same conductivity or Seebeck coefficient. Those are of the holes alone, and count the undoped crystal's own among them.", "The values without an axis are for grains of all orientations side by side.", "While one sign of carrier conducts, the coefficient depends on how the relaxation time changes with energy, and not on its length. The second set of values has scattering in proportion to the density of states, which in doped crystals missed measurements by more, nearly always falling short, and sometimes had the wrong sign.", "Doping only moves the Fermi level in the static crystal's bands, which is crude at 10²¹ per cm³. Phonon drag and polarons are left out, and whether the crystal can be so doped or so heated isn't calculated.", "The remaining notes are on the crystal's structure and ground state.", "The ground state's two gaps alone don't show whether spin–orbit coupling has inverted the bands.", "r²SCAN+rVV10 puts Cu's and Ag's filled d levels too high, so such a compound's gap is typically 0.6 to 1.1 eV too narrow, and can close.", "With spin–orbit coupling a gap in r²SCAN+rVV10 is usually too narrow, unless the bands are inverted, so it needn't be nearer the real one than the gap without."], "caution": "Some of these results are doubtful; see the notes after them.", "values": {"net_doping_per_cm3": [1e+18, 1e+19, 1e+20, 1e+21], "seebeck_coefficient_microvolt_per_K": {"300 K": [431, 241, 88, 27], "600 K": [530, 334, 156, 55], "900 K": [544, 393, 208, 82]}, "seebeck_coefficient_with_scattering_by_density_of_states_microvolt_per_K": {"300 K": [346, 175, 52, 6], "600 K": [459, 267, 101, 14], "900 K": [81, 316, 142, 25]}, "seebeck_coefficient_by_axis_microvolt_per_K": {"a": {"300 K": [431, 242, 88, 27], "600 K": [530, 334, 156, 54], "900 K": [541, 394, 208, 80]}, "c": {"300 K": [432, 240, 87, 28], "600 K": [529, 333, 155, 56], "900 K": [549, 393, 208, 84]}}, "conductivity_over_relaxation_time_1e18_per_ohm_m_s": {"300 K": [0.066, 0.66, 6.2, 46], "600 K": [0.062, 0.62, 5.9, 46], "900 K": [0.061, 0.58, 5.6, 44]}, "conductivity_over_relaxation_time_by_axis_1e18_per_ohm_m_s": {"a": {"300 K": [0.067, 0.66, 6.3, 47], "600 K": [0.063, 0.63, 6.0, 46], "900 K": [0.062, 0.59, 5.7, 45]}, "c": {"300 K": [0.065, 0.64, 6.0, 45], "600 K": [0.06, 0.6, 5.7, 44], "900 K": [0.059, 0.56, 5.4, 43]}}, "undoped_seebeck_coefficient_microvolt_per_K": {"600 K": -421, "900 K": -261}, "undoped_seebeck_coefficient_with_scattering_by_density_of_states_microvolt_per_K": {"600 K": -674, "900 K": -448}, "undoped_seebeck_coefficient_by_axis_microvolt_per_K": {"a": {"600 K": -434, "900 K": -278}, "c": {"600 K": -391, "900 K": -219}}, "undoped_conductivity_over_relaxation_time_1e18_per_ohm_m_s": {"600 K": 0.0011, "900 K": 0.026}, "undoped_conductivity_over_relaxation_time_by_axis_1e18_per_ohm_m_s": {"a": {"600 K": 0.0011, "900 K": 0.028}, "c": {"600 K": 0.00096, "900 K": 0.023}}, "undoped_carriers_of_each_sign_per_cm3": {"600 K": 3300000000000000.0, "900 K": 1e+17}, "fermi_level_below_the_valence_band_top_eV": {"300 K": [-0.05, 0.01, 0.13, 0.45], "600 K": [-0.18, -0.05, 0.1, 0.44], "900 K": [-0.32, -0.14, 0.06, 0.42]}, "conductivity_mass_in_electron_masses": {"300 K": [0.43, 0.43, 0.45, 0.61], "600 K": [0.45, 0.45, 0.48, 0.62], "900 K": [0.48, 0.49, 0.51, 0.63]}, "seebeck_mass_in_electron_masses": {"300 K": [0.62, 0.63, 0.66, 0.9], "600 K": [0.66, 0.67, 0.69, 0.92], "900 K": [0.71, 0.71, 0.74, 0.95]}, "highest_power_factor_over_relaxation_time_1e10_W_per_m_K2_s": {"300 K": 5.1, "600 K": 15, "900 K": 30}, "doping_at_that_power_factor_per_cm3": {"300 K": 5e+19, "600 K": 2e+20, "900 K": 7e+20}, "seebeck_coefficient_at_that_power_factor_microvolt_per_K": {"300 K": 131, "600 K": 123, "900 K": 93}, "with_a_coefficient_of_at_least_100_microvolt_per_K": {"highest_power_factor_over_relaxation_time_1e10_W_per_m_K2_s": {"900 K": 30}, "doping_at_that_power_factor_per_cm3": {"900 K": 6e+20}, "seebeck_coefficient_at_that_power_factor_microvolt_per_K": {"900 K": 101}}, "gap_of_these_bands_eV": 0.8}, "structure": {"cell": {"a": 6.199, "c": 12.415}, "sites": [["Cu", "4a", 0, 0, 0], ["In", "4b", 0, 0, 0.5], ["Te", "8d", 0.2156, 0.25, 0.125]], "relaxed_in": "r²SCAN+rVV10", "starting_structure": "a measured one from the Crystallography Open Database"}, "ground_state": {"method": "r²SCAN+rVV10", "program": "dft", "energy_above_hull_meV_per_atom": 0, "magnetic_order": "none"}, "notes_on_the_results": {"notes": ["The bands are r²SCAN's, corrected by a fit to HSE06's own levels at 47 k-points. Near the edges the fit misses a point that is left out of it by about 13 meV, on average.", "The bands have a gap of 0.80 eV, against a gap of 0.30 eV in r²SCAN with spin–orbit coupling. HSE06 was made self-consistent on a thin k-mesh, which can widen a narrow gap by about 0.05 eV.", "Within 0.3 eV of their top, the valence bands have maxima at Γ (one valley) and at Γ (one valley, 0.02 eV lower).", "The undoped crystal's own electrons and holes change the coefficient by 10 μV/K or more up to 10¹⁸ per cm³ at 900 K, and the second set's often at heavier doping and lower temperature too. Those values hang on the gap, and on giving electrons and holes the same relaxation time.", "The undoped values hang on the gap, and the coefficient above all on the assumption that electrons and holes have the same relaxation time. At 600 K they hold only for a perfect crystal, since a real one's defects can outnumber so few carriers. At 300 K the gap is too wide for the sums to give them.", "The highest power factor is sought among the dopings of 10¹⁷ to 10²¹ per cm³ that give the coefficient the carriers' own sign, and leave the Fermi level within 0.5 eV of the gap. At 900 K its coefficient is under 100 μV/K in size, so the carriers' own conduction of heat would leave a poor thermoelectric."]}, "run_times": {"this_property": ["r²SCAN single point, 2 runs (8 atoms): 7 s (36 k-points) and 16 s (144 k-points) on 4 vCPUs (Intel Xeon).", "r²SCAN single point with band energies, 2 runs (8 atoms, 5×5×5 k-mesh): 14 s (bands at 3 k-points) and 38 s (bands at 61 k-points) on 4 vCPUs (Intel Xeon).", "r²SCAN+SOC single point with band energies, 4 runs (8 atoms, 75 k-points): from 45 s (bands at 21 k-points) to 1.7 min (bands at 58 k-points) on 16 vCPUs, summing to 4.9 min.", "r²SCAN+SOC single point with band energies, 3 runs (8 atoms, 75 k-points): from 72 s (bands at 5 k-points) to 2.0 min (bands at 7 k-points) on 4 vCPUs (AMD EPYC), summing to 4.9 min.", "Gaussian-process model of a hybrid's correction to the bands, 4 runs: 1 to 2 s each on 4 vCPUs (Intel Xeon), summing to 5 s.", "HSE06+SOC single point with band energies, 3 runs (8 atoms, 16 k-points, light settings): from 4.7 min to 10 min (both of those: bands at 12 k-points) on 16 vCPUs, summing to 22 min.", "BoltzTraP2, band interpolation and Boltzmann transport (8 atoms, 10 bands, 144 irreducible k-points): 6 s on 4 vCPUs (Intel Xeon).", "BoltzTraP2, band interpolation and search for valleys (8 atoms, 10 bands, 144 irreducible k-points): 6 s on 4 vCPUs (Intel Xeon).", "Together these used 7.5 vCPU-hours."]}}